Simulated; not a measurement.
{"formula": "Ag3PS4", "space_group": "Pmn2_1", "property": "doping limits", "method": {"name": "r²SCAN supercells of the charged native defects, at one k-point, corrected for their size, and set against HSE06's band edges", "program": "VASP 6.6.1, with our DFT code for the band edges and the permittivity, and pydefect 0.10.1 for the correction", "known_error": "Where two crystals' limits differed by 0.75 eV or more, the one with the lower value had reached the higher measured carrier density in 26 of 26 p-type pairs, mostly against three oxides, and 36 of 47 n-type ones, and in wide gaps the limits can be too hopeful by 0.7 eV or more."}, "notes": ["The limits are from vacancies of Ag, P and S; the vacancy of a whole PS₄ ion; interstitial Ag, P and S; the antisites S on Ag, S on P, Ag on S, P on Ag and P on S. Net charges are in brackets, with any spin. With its electrons paired, each is taken at its usual charges, or, if it has none, at growing charges of both signs, up to one that is too great for it, and beyond 4 only as far as its ions' full charges lead. Unpaired electrons are tried where one of those states has a level for them. A listed state needn't be the defect's stable one anywhere in the gap, and at a high charge may include carriers that the host traps beside it. No molecular ion was calculated as an interstitial. The supercell has 48 atoms, and its images lie 9.5 Å apart. There, at one mean-value k-point, away from Γ, VASP relaxed 65 defect structures with PBEsol, and then, with r²SCAN, each defect's best at each charge that it held. A relaxation stops, often at its first step in the second functional, once it is predicted to gain under 4 meV more in the first or 8 meV in the second, and that gain is counted. One that runs out of steps may have up to 50 meV left. The size correction (after Kumagai and Oba) uses a static permittivity of 8.8 to 9.7 by axis.", "A limit is the Fermi level at which the first of these native defects costs nothing, and says nothing of whether a dopant dissolves or is shallow.", "The remaining notes are on the crystal's structure and ground state.", "r²SCAN puts Cu's and Ag's filled d levels too high, so such a compound's gap is typically 0.6 to 1.1 eV too narrow, and can close."], "structure": {"cell": {"a": 7.64, "b": 6.902, "c": 6.518}, "sites": [["Ag", "2a", 0, 0.1469, 0], ["Ag", "4b", 0.2245, 0.3006, 0.4476], ["P", "2a", 0, 0.806, 0.4711], ["S", "2a", 0, 0.0776, 0.6022], ["S", "2a", 0, 0.8084, 0.157], ["S", "4b", 0.2202, 0.6577, 0.5694]], "relaxed_in": "r²SCAN", "starting_structure": "a measured one from the Crystallography Open Database"}, "values": {"host_band_gap_eV": 2.24, "p_type_limit_above_valence_band_eV": null, "n_type_limit_below_conduction_band_eV": 0.97, "growth_for_these_limits": "the best for each doping"}, "ground_state": {"method": "r²SCAN", "program": "our DFT code", "energy_above_hull_meV_per_atom": 0, "magnetic_order": "none"}, "notes_on_the_results": {"notes": ["Aligned by the mean electrostatic potential, HSE06's valence-band top lies 0.50 eV below r²SCAN's, and its conduction-band bottom 0.24 eV above r²SCAN's, whose gap is 1.51 eV with the supercell's settings. The chemical potentials are bounded by the crystal's competing phases, calculated in our DFT code with r²SCAN at 0 K. Any lower form of its own formula is ignored.", "p-type limit: not settled, since the whole cell rearranged around P on Ag (4+), which might pin first. The structures that did settle put it at −0.25 eV or more, counted from the valence-band top into the gap. Only with the Fermi level at that value would interstitial Ag (+) cost nothing. This is with chemical potentials, counted from the elements at 0 K, of −0.44 eV for Ag, −0.80 eV for P and 0.00 eV for S, in equilibrium with elemental S and solid P₂S₇ from the Materials Project.", "In that growth, with the Fermi level at the valence-band top, the formation energies, in the order in which the donors would pin it, are 0.25 eV for interstitial Ag (+), 0.93 eV for the S vacancy (2+), 0.56 eV for S on Ag (+), 2.04 eV for interstitial P (3+), 2.35 eV for the PS₄ vacancy (3+), 2.02 eV for interstitial P (2+, spin 1/2), 3.18 eV for Ag on S (3+), 2.34 eV for Ag on S (2+, spin 1/2), 1.24 eV for the S vacancy (+, spin 1/2), 1.46 eV for Ag on S (+) and 1.73 eV for S on P (+). Where a defect costs more at a greater charge, by these energies it never takes that charge with the Fermi level in the gap. For the PS₄ vacancy (2+) there is only a rough estimate from PBEsol, by which it would pin the Fermi level later. Interstitial Ag (+) has 6 S at 2.72 to 3.20 Å and 5 Ag at 2.77 to 3.14 Å.", "n-type limit: 0.97 eV, counted from the conduction-band bottom into the gap. With the Fermi level there, the Ag vacancy (−) costs nothing. This is in the growth that favours n-type doping most, with chemical potentials, counted from the elements at 0 K, of 0.00 eV for Ag, −0.28 eV for P and −0.46 eV for S, in equilibrium with elemental Ag and solid Ag₇PS₆ from the Materials Project.", "In that growth, with the Fermi level at the conduction-band bottom, the formation energies, in the order in which the acceptors would pin it, are −0.97 eV for the Ag vacancy (−), −0.11 eV for P on S (−), 0.28 eV for the S vacancy (2−), 1.01 eV for Ag on S (2−, spin 1/2), 0.79 eV for the S vacancy (−, spin 1/2), 1.00 eV for Ag on S (−) and 1.86 eV for interstitial S (−, spin 1/2). Where a defect costs more at a greater charge, by these energies it never takes that charge with the Fermi level in the gap. For the P vacancy (5−), interstitial S (2−) and Ag on S (3−) there is only a rough estimate from PBEsol, by which each would pin the Fermi level later. Around the Ag vacancy (−), its 4 nearest S (at first 2.52 to 2.62 Å away) move by up to 0.2 Å inwards.", "Interstitial P (5+), interstitial P (4+), S on Ag (3+) and S on Ag (2+) are left out, since each doesn't hold that charge here, and takes electrons from the valence band or from distant atoms. Whether a defect holds a charge was tested only in PBEsol or r²SCAN, so a state that is left out might be held with the Fermi level between r²SCAN's band edge and HSE06's. A hole or an electron in a wide orbital that is made of a band's own states is taken to move with that band's edge from r²SCAN to HSE06. The formation energies above include that change, which is 0.99 eV for Ag on S (3+) and 0.50 eV for Ag on S (2+, spin 1/2)."]}, "run_times": {"this_property": ["Our DFT code, r²SCAN single point (16 atoms, 36 k-points): 15 s on 4 vCPUs (AMD EPYC).", "Our DFT code, HSE06 single point (16 atoms, 36 k-points): 75 s on 16 vCPUs (AMD EPYC).", "Our DFT code, r²SCAN single point with band energies (16 atoms, 54 k-points, bands at 4 k-points): 18 s on 4 vCPUs (AMD EPYC).", "Our DFT code, r²SCAN DFPT Γ-point phonons, permittivity and Born charges with their ground state (16 atoms, 48 k-points, further k-points of its own for the field's response): 1.9 min on 16 vCPUs (AMD EPYC).", "pydefect, finite-size charge corrections, 85 runs: 2 to 3 s each on 4 vCPUs, summing to 3.0 min.", "Its runs, timed or not, include those on the perfect crystal, and any on an element, but not those behind its hull of competing phases."]}}